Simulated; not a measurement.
{"formula": "Li3Tl3VCl8", "space_group": "R-3m", "property": "refractive index and optical absorption", "method": {"name": "r²SCAN+U+rVV10 by independent particles, moved to HSE06's gap, without excitons, local fields, phonons or spin–orbit coupling", "program": "dft", "known_error": "We have no test on magnets, and in our tests on 54 other crystals with direct gaps over 1.2 eV, it missed the refractive index measured below the gap by 3% on average."}, "notes": ["In a magnet one shift for all transitions is crude, and those within an ion's own shell, which colour many such crystals, are missing. If p, d or f levels of Tl form a band edge, spin–orbit coupling mixes them, which can brighten a weak or forbidden transition, though not one that parity forbids, and can shrink the spread between polarisations.", "Spin–orbit coupling, which is left out, narrows the band gap by an estimated 0.13 eV, and may move the onsets by as much.", "HSE06 can hold up moments and open a false gap in a compound that is really a metal, as many with one d electron or a mixed valence are.", "The onsets share the error of HSE06's gap. In our tests on 44 magnetic insulators of 3d metals, HSE06 missed the measured gap, mostly an edge of absorption, by 0.7 eV on average, and was usually too wide.", "The remaining notes are on the crystal's structure and ground state.", "In our tests on five chlorides and bromides, the gap in r²SCAN with a U was up to 1.5 eV too narrow.", "With spin–orbit coupling a gap in r²SCAN+U+rVV10 is usually too narrow, so it needn't be nearer the real one than the gap without.", "r²SCAN+U+rVV10 can choose the wrong magnetic order, or give one to a crystal that really has none."], "caution": "Some of these results are doubtful; see the notes after them.", "values": {"refractive_index_at_long_wavelengths": 1.95, "electronic_permittivity": 3.78, "refractive_index_at_589_nm": 2.01, "refractive_index_at_589_nm_by_polarisation": {"across c": 1.98, "along c": 2.06}, "birefringence_at_long_wavelengths": 0.083, "birefringence_at_589_nm": 0.076, "abbe_number": null, "onset_of_direct_absorption_at_1_per_μm_eV": 4.16, "onset_above_band_gap_eV": 2.5, "onset_of_direct_absorption_at_10_per_μm_eV": 4.23, "direct_absorption_at_589_nm_per_μm": 0.19, "efficiency_of_an_ideal_solar_cell_0.5_μm_thick_by_direct_absorption_percent": 5.3}, "structure": {"cell": {"a": 7.494, "c": 22.036}, "sites": [["Li", "9d", 0.5, 0, 0.5], ["Tl", "9e", 0.5, 0, 0], ["V", "3b", 0, 0, 0.5], ["Cl", "6c", 0, 0, 0.2294], ["Cl", "18h", 0.163, 0.837, 0.5623]], "relaxed_in": "r²SCAN+U+rVV10 (U = 1 eV on V)", "starting_structure": "a calculated one from the Alexandria database"}, "ground_state": {"method": "r²SCAN+U+rVV10", "program": "dft", "energy_above_hull_meV_per_atom": 51, "magnetic_order": "ferromagnetic", "kind_of_order_is_decided_in_this_method": false}, "notes_on_the_results": {"notes": ["Every transition is moved up by 0.64 eV, which makes the least direct gap 1.74 eV, as in HSE06. The band gap in HSE06 is 1.66 eV, and without phonons nothing is absorbed between the two.", "The transition across r²SCAN+U+rVV10's least direct gap, at Γ, is forbidden or nearly so: its Kane energy 2|p|²/m is under 0.01 eV. The first transition at that point whose mean Kane energy is 1 eV or more lies 2.53 eV higher.", "Direct absorption that is under 1 per μm, but can still matter in a thick piece, begins at the least direct gap of 1.74 eV.", "Some polarisation reaches 1 per μm at 4.15 eV, and at 4.24 eV all of them do, a spread of 0.09 eV. By axis, it is first reached at 4.15 eV across c and 4.24 eV along c.", "Up to 9 eV, the mean ε₂, smoothed by 0.1 eV, has a peak of 5.9 at 7.2 eV.", "Light of 589 nm lies above the direct gap, so the index there is the real part of a complex one, which we haven't tested and which can change fast with the wavelength. The mean index rises by 0.0380 from 656 to 486 nm, for an Abbe number of 26.5, which doesn't count, since the crystal absorbs at or near those wavelengths.", "Sunlight (AM1.5G) offers 23.9 mA/cm² above the band gap of 1.66 eV, of which a film 500 nm thick on a mirror, with no reflection at its front, absorbs 4.4 by direct transitions. With only the radiative loss of a perfect absorber with that gap, a film's efficiency would be 5.3%.", "The remaining notes are on the crystal's structure and ground state.", "The magnetic order is undecided, since the lowest states are too close to rank with confidence. The spins lie 7.5 Å or more apart and hardly couple, so they would be paramagnetic at all but the lowest temperatures."]}, "run_times": {"this_property": ["HSE06 single point with band energies (15 atoms, 25 k-points, bands at 4 k-points, spin-polarised): 77 s on 16 vCPUs (Intel Xeon).", "r²SCAN+U+rVV10 single point with independent-particle optics (15 atoms, 128 k-points, 131 bands, k·p interpolation between the k-points, spin-polarised): 19 s on 16 vCPUs (AMD EPYC).", "r²SCAN+U+rVV10 single point with independent-particle optics (15 atoms, 128 k-points, 1 k-point for the optics, 28 empty bands, spin-polarised): 17 s on 16 vCPUs (AMD EPYC).", "Together these used 30 vCPU-minutes."]}}